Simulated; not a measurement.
{"material": "amorphous Zn₀.₉Ti₀.₁O₁.₁ on monolayer MoS₂", "family": "amorphous insulators on monolayer channels", "design": {"channel": "MoS2", "host": "Zn", "guest": "Ti", "share": 0.1, "nitrogen": 0}, "what": "one periodic stack of amorphous Zn₀.₉Ti₀.₁O₁.₁ and monolayer MoS₂, with two interfaces", "formula": "Mo12Ti7Zn63H8O81S24", "method": "A stack is periodic, with one perfect trigonal prismatic sheet of 12 formula units between the two faces of a film of the insulator. The film was melted and quenched alone by the learned potential PET-MAD, with every mass set to 25 u, and four hydrogens on each face, which extra anions balance (two H₂O in an oxide). Restraints kept it within 21 Å, the anions apart, and each hydrogen on an anion near its face. That potential, with D3's dispersion, laid the sheet on the film and set the stack's height. Then r²SCAN+rVV10 relaxed its atoms for up to about eight steps at Γ, and r²SCAN at one other k-point lined up the sheet and the film's middle by the potentials at their atoms. The insulator's edges are medians over 6 cells of the glass alone, which PET-MAD quenched and r²SCAN relaxed. They are from PBE0 with 1/ε∞ of exact exchange, in one snapshot of PET-MAD's zero-point and 300 K vibrations. The sheet is cut from the 2H crystal, as r²SCAN+rVV10 relaxes that. Its edges are the free sheet's in HSE06, each moved as spin–orbit coupling moves r²SCAN's. The code is our DFT code, but for the crystal, the spin–orbit shifts and the glass's ε∞, which are VASP's.", "check_against_measurements": {"summary": "This method failed its check, against 20 barriers for holes by photoemission on MoS₂ and WS₂ of one or more layers. A change of insulator was 1.31 eV off (root mean square), where 0.5 was allowed and predicting no change gives 1.28. The values were 1.0 eV off, and the worst, one each of TiO₂ and ZnO, 2.5 eV. Three changes of channel on silica were 0.95 eV off, against 0.57. Six conduction edges by internal photoemission were from 0.4 eV too low to 1.4 eV too high. These figures are from before hydrogen was tethered to the anions in the melt. The channel's gap, which the barrier for electrons subtracts, is unchecked, as are the density, the permittivity and the bonds.", "properties": {}}, "caveats": ["The barriers rest on the dipoles of the film's faces, which the potential and the assumed amount of hydrogen set, and the standard errors leave that out. The potential feels no long-range field, and nothing keeps a film unpolarised. So a stack's barriers are for the film's middle, between faces whose own can differ by 2 eV. An insulator that is grown on a sheet may meet it quite differently, and its screening of the sheet's gap isn't included.", "A stack has a gap if r²SCAN gives it over 0.3 eV at its one k-point. The others are averaged in, and the mean is unsound if they are the majority.", "By our own rule, a cell is partly crystallised if its cations' strongest Bragg peak is over half a perfect crystal's. Glassy ones have 0.15 to 0.4 of it, and some lie between.", "The hybrid's gaps of these glasses can miss those of real films by about 2 eV either way. Silica's is 9.9 eV against a measured 8.9 (Afanas'ev and Stesmans, 2000).", "The quick quench leaves defects in some films, such as molecules of water, or silicon with under four anions."], "against_photoemission": "This very pair wasn't compared. In the check's ZnO on multilayer MoS₂, the barrier for holes is 2.50 eV below one group's measured value. This design may miss by another amount.", "this_stack": {"electron_barrier_ev": 0.923, "hole_barrier_ev": 0.37, "r2scan_gap_at_one_k_point_ev": 1.369}, "mean_of_all_stacks": {"electron_barrier_ev": 0.715, "hole_barrier_ev": 0.578, "percent_with_a_gap": 100.0}, "partly_crystallised": false, "strongest_bragg_peak_of_the_cations": 0.193, "closest_pair_across_without_hydrogen": {"atoms": "S–O", "angstrom": 2.94}, "hydrogens_on_no_anion": 0, "oxygens_with_two_or_more_hydrogens": 0, "quench_ps": 16.5, "structure_from_learned_potential": {"lattice_angstrom": [[11.0, 0.0, 0.0], [-5.5, 9.526, 0.0], [0.0, 0.0, 26.914]], "sites_fractional": [["Mo", 0.1501, 0.6481, 0.0441], ["S", 0.818, 0.315, 0.9872], ["S", 0.8187, 0.3151, 0.1017], ["Mo", 0.3168, 0.9822, 0.0458], ["S", 0.9835, 0.6484, 0.9864], ["S", 0.9819, 0.6462, 0.1015], ["Mo", 0.151, 0.1492, 0.0448], ["S", 0.8183, 0.8156, 0.9869], ["S", 0.8181, 0.8157, 0.1029], ["Mo", 0.318, 0.4816, 0.044], ["S", 0.9854, 0.1484, 0.9868], ["S", 0.9855, 0.1497, 0.1027], ["Mo", 0.4852, 0.8156, 0.0446], ["S", 0.1512, 0.4818, 0.9862], ["S", 0.1517, 0.4828, 0.1013], ["Mo", 0.4841, 0.3167, 0.0455], ["S", 0.1518, 0.9823, 0.9872], ["S", 0.1495, 0.9822, 0.103], ["Mo", 0.6521, 0.6485, 0.0448], ["S", 0.3179, 0.3148, 0.9871], ["S", 0.3169, 0.3164, 0.1027], ["Mo", 0.8193, 0.9825, 0.0451], ["S", 0.4862, 0.6497, 0.9868], ["S", 0.4845, 0.6485, 0.1019], ["Mo", 0.6507, 0.1481, 0.0452], ["S", 0.318, 0.818, 0.9873], ["S", 0.3181, 0.8145, 0.1024], ["Mo", 0.8164, 0.4813, 0.0442], ["S", 0.4816, 0.1491, 0.9887], ["S", 0.4846, 0.1495, 0.1033], ["Mo", 0.9838, 0.8149, 0.0447], ["S", 0.6501, 0.4812, 0.987], ["S", 0.6518, 0.4828, 0.1028], ["Mo", 0.9855, 0.3148, 0.0442], ["S", 0.6521, 0.9816, 0.9874], ["S", 0.6516, 0.9817, 0.103], ["O", 0.4901, 0.066, 0.704], ["Zn", 0.2836, 0.9211, 0.5532], ["O", 0.8839, 0.861, 0.669], ["O", 0.9262, 0.7754, 0.4531], ["O", 0.086, 0.1445, 0.6089], ["O", 0.1002, 0.6508, 0.8382], ["Zn", 0.5095, 0.0464, 0.7766], ["Zn", 0.326, 0.4778, 0.4219], ["O", 0.6688, 0.3629, 0.3304], ["O", 0.1366, 0.7279, 0.5405], ["O", 0.2143, 0.1923, 0.8444], ["Zn", 0.6424, 0.4495, 0.4856], ["O", 0.2512, 0.5235, 0.8334], ["Zn", 0.4765, 0.6637, 0.7584], ["O", 0.4167, 0.3327, 0.3678], ["Ti", 0.2818, 0.7033, 0.8311], ["Zn", 0.0847, 0.1728, 0.3632], ["Zn", 0.8577, 0.4646, 0.3088], ["O", 0.7794, 0.6836, 0.3368], ["O", 0.087, 0.9987, 0.373], ["O", 0.2137, 0.9478, 0.6226], ["Ti", 0.6261, 0.9492, 0.5593], ["Zn", 0.8183, 0.1761, 0.3415], ["Zn", 0.8223, 0.093, 0.7529], ["O", 0.383, 0.3679, 0.468], ["Zn", 0.728, 0.0883, 0.453], ["O", 0.8935, 0.9603, 0.7689], ["O", 0.9064, 0.8097, 0.5605], ["O", 0.3496, 0.9484, 0.8278], ["Zn", 0.8669, 0.259, 0.2389], ["Zn", 0.1998, 0.9933, 0.3162], ["O", 0.2412, 0.8443, 0.3411], ["Zn", 0.9697, 0.0158, 0.5487], ["Zn", 0.0557, 0.5632, 0.2165], ["O", 0.8913, 0.0527, 0.3319], ["Zn", 0.131, 0.636, 0.6101], ["O", 0.9545, 0.3506, 0.3059], ["Zn", 0.307, 0.0976, 0.8234], ["O", 0.3046, 0.0267, 0.4397], ["O", 0.0194, 0.4966, 0.7357], ["Zn", 0.4092, 0.6748, 0.6308], ["O", 0.8436, 0.4167, 0.2152], ["O", 0.1291, 0.7535, 0.1937], ["O", 0.8302, 0.0071, 0.8737], ["Zn", 0.8753, 0.3401, 0.5279], ["Zn", 0.3726, 0.935, 0.6535], ["O", 0.6091, 0.7829, 0.2745], ["O", 0.865, 0.0914, 0.2214], ["Zn", 0.5036, 0.6649, 0.8757], ["Zn", 0.3702, 0.1492, 0.7207], ["Zn", 0.0509, 0.4362, 0.805], ["Zn", 0.0069, 0.0921, 0.2604], ["O", 0.6307, 0.6109, 0.5089], ["O", 0.0416, 0.7522, 0.7407], ["Zn", 0.0171, 0.9108, 0.7236], ["O", 0.1275, 0.3334, 0.4017], ["O", 0.5556, 0.7648, 0.5803], ["Zn", 0.7795, 0.1568, 0.8542], ["O", 0.3069, 0.3625, 0.5665], ["Zn", 0.4283, 0.5185, 0.5225], ["Zn", 0.5856, 0.3952, 0.6573], ["Zn", 0.5531, 0.1811, 0.2968], ["O", 0.0325, 0.4524, 0.4796], ["Zn", 0.7002, 0.3309, 0.3999], ["O", 0.4448, 0.9079, 0.5212], ["O", 0.6757, 0.0496, 0.7975], ["O", 0.246, 0.561, 0.5836], ["Zn", 0.9998, 0.7723, 0.2399], ["Zn", 0.8752, 0.6535, 0.3954], ["O", 0.6868, 0.5077, 0.4148], ["O", 0.3495, 0.7399, 0.7668], ["O", 0.4941, 0.6092, 0.381], ["O", 0.8156, 0.487, 0.5263], ["Zn", 0.4815, 0.0687, 0.4802], ["Zn", 0.4744, 0.9658, 0.8813], ["Zn", 0.8984, 0.8821, 0.3366], ["O", 0.9281, 0.343, 0.8606], ["O", 0.2641, 0.6067, 0.2985], ["O", 0.1712, 0.2476, 0.2936], ["O", 0.8051, 0.0051, 0.5798], ["O", 0.3893, 0.2799, 0.6682], ["O", 0.7039, 0.5179, 0.7184], ["O", 0.6147, 0.7396, 0.8137], ["Zn", 0.1002, 0.1533, 0.7862], ["O", 0.8396, 0.1525, 0.6841], ["O", 0.4839, 0.486, 0.8772], ["O", 0.694, 0.9101, 0.4843], ["O", 0.9876, 0.3356, 0.5818], ["Zn", 0.1005, 0.9649, 0.4428], ["O", 0.2, 0.5973, 0.3953], ["Zn", 0.4877, 0.805, 0.4636], ["Zn", 0.9544, 0.692, 0.5158], ["O", 0.3696, 0.1301, 0.2861], ["Zn", 0.4535, 0.6553, 0.3134], ["O", 0.0929, 0.0765, 0.4953], ["Zn", 0.2049, 0.606, 0.5138], ["Zn", 0.5743, 0.1869, 0.5691], ["O", 0.097, 0.4137, 0.2156], ["O", 0.8074, 0.6563, 0.2171], ["Zn", 0.7004, 0.7107, 0.5729], ["Zn", 0.9002, 0.0426, 0.6441], ["O", 0.0222, 0.6303, 0.2832], ["Ti", 0.7998, 0.8664, 0.8245], ["O", 0.5039, 0.6382, 0.6869], ["Zn", 0.687, 0.6642, 0.2656], ["O", 0.5138, 0.4998, 0.29], ["Zn", 0.7007, 0.6831, 0.679], ["O", 0.9607, 0.5428, 0.3772], ["O", 0.4146, 0.4565, 0.7668], ["Zn", 0.1853, 0.6884, 0.7239], ["O", 0.0118, 0.2572, 0.7709], ["O", 0.4166, 0.7734, 0.8834], ["Ti", 0.1525, 0.6543, 0.3368], ["Zn", 0.8994, 0.5684, 0.7102], ["O", 0.6812, 0.3077, 0.6246], ["Zn", 0.3683, 0.3022, 0.2945], ["O", 0.3816, 0.1343, 0.5515], ["O", 0.283, 0.7361, 0.6606], ["Zn", 0.0092, 0.7377, 0.8108], ["Zn", 0.3657, 0.9337, 0.3928], ["Zn", 0.2728, 0.2194, 0.5154], ["Zn", 0.8058, 0.5024, 0.5972], ["O", 0.5542, 0.0134, 0.6104], ["Zn", 0.3946, 0.2289, 0.4261], ["Zn", 0.565, 0.4119, 0.7678], ["O", 0.888, 0.7796, 0.8435], ["O", 0.7023, 0.1542, 0.5222], ["Zn", 0.3184, 0.3882, 0.8321], ["O", 0.5747, 0.2592, 0.4567], ["O", 0.8298, 0.2528, 0.4093], ["Ti", 0.0328, 0.4306, 0.4143], ["Zn", 0.2697, 0.1521, 0.6137], ["Zn", 0.0124, 0.3358, 0.7039], ["Ti", 0.1509, 0.3554, 0.6001], ["O", 0.5343, 0.9676, 0.4207], ["Zn", 0.1484, 0.4065, 0.2872], ["O", 0.1864, 0.0645, 0.7486], ["Ti", 0.5752, 0.5064, 0.3598], ["Zn", 0.6694, 0.15, 0.664], ["O", 0.6753, 0.5681, 0.6193], ["Zn", 0.7051, 0.9695, 0.2611], ["Zn", 0.3543, 0.4265, 0.6973], ["O", 0.681, 0.1216, 0.2866], ["O", 0.3608, 0.6154, 0.4785], ["O", 0.4852, 0.2211, 0.7842], ["O", 0.9652, 0.6231, 0.6389], ["O", 0.0311, 0.9321, 0.2744], ["Zn", 0.7615, 0.7834, 0.474], ["O", 0.1823, 0.3936, 0.6677], ["Zn", 0.0068, 0.8202, 0.6228], ["O", 0.6233, 0.1447, 0.8929], ["H", 0.8028, 0.3918, 0.1823], ["H", 0.7903, 0.561, 0.2146], ["H", 0.2254, 0.813, 0.2035], ["H", 0.1462, 0.4058, 0.1874], ["H", 0.646, 0.1703, 0.9272], ["H", 0.9151, 0.403, 0.8832], ["H", 0.906, 0.0366, 0.8973], ["H", 0.4662, 0.4406, 0.9091]]}, "structure_after_r2scan": {"lattice_angstrom": [[11.0, 0.0, 0.0], [-5.5, 9.526, 0.0], [0.0, 0.0, 26.914]], "sites_fractional": [["Mo", 0.1275, 0.6533, 0.0418], ["S", 0.7959, 0.3208, 0.9851], ["S", 0.7942, 0.3186, 0.0993], ["Mo", 0.2937, 0.9858, 0.0427], ["S", 0.9606, 0.6537, 0.9839], ["S", 0.9607, 0.6519, 0.1002], ["Mo", 0.1278, 0.1527, 0.0429], ["S", 0.7943, 0.8195, 0.9848], ["S", 0.7948, 0.8203, 0.1012], ["Mo", 0.2944, 0.4863, 0.0424], ["S", 0.9622, 0.1527, 0.9846], ["S", 0.9617, 0.1537, 0.101], ["Mo", 0.4613, 0.8196, 0.042], ["S", 0.1287, 0.4866, 0.9838], ["S", 0.1276, 0.4877, 0.0999], ["Mo", 0.4609, 0.3198, 0.0431], ["S", 0.1271, 0.9859, 0.9847], ["S", 0.1273, 0.9855, 0.1011], ["Mo", 0.6282, 0.6531, 0.0431], ["S", 0.2942, 0.3192, 0.9847], ["S", 0.2942, 0.32, 0.101], ["Mo", 0.7951, 0.9866, 0.0429], ["S", 0.462, 0.6523, 0.9846], ["S", 0.4608, 0.6533, 0.1007], ["Mo", 0.6266, 0.1516, 0.0423], ["S", 0.2946, 0.8206, 0.984], ["S", 0.295, 0.8189, 0.0998], ["Mo", 0.7945, 0.4872, 0.0423], ["S", 0.459, 0.1527, 0.9849], ["S", 0.4608, 0.1523, 0.1008], ["Mo", 0.9607, 0.8193, 0.0428], ["S", 0.6274, 0.4864, 0.985], ["S", 0.6284, 0.4864, 0.1011], ["Mo", 0.9628, 0.3198, 0.0422], ["S", 0.6283, 0.9855, 0.9845], ["S", 0.6274, 0.9858, 0.1007], ["O", 0.4958, 0.0703, 0.7045], ["Zn", 0.2854, 0.9198, 0.5545], ["O", 0.8882, 0.8613, 0.6704], ["O", 0.9284, 0.77, 0.4532], ["O", 0.0891, 0.1429, 0.6103], ["O", 0.1103, 0.6572, 0.8399], ["Zn", 0.5217, 0.0609, 0.7759], ["Zn", 0.3237, 0.4806, 0.4217], ["O", 0.6746, 0.354, 0.3301], ["O", 0.1405, 0.7263, 0.5416], ["O", 0.2174, 0.1903, 0.8467], ["Zn", 0.6533, 0.448, 0.4866], ["O", 0.2759, 0.543, 0.8374], ["Zn", 0.4744, 0.6623, 0.7573], ["O", 0.4254, 0.3212, 0.367], ["Ti", 0.2955, 0.7262, 0.8317], ["Zn", 0.0839, 0.1672, 0.3619], ["Zn", 0.8637, 0.4593, 0.3096], ["O", 0.7823, 0.6759, 0.3358], ["O", 0.0867, 0.9941, 0.3729], ["O", 0.2173, 0.9468, 0.6241], ["Ti", 0.6298, 0.9471, 0.5607], ["Zn", 0.8225, 0.1732, 0.342], ["Zn", 0.8247, 0.0934, 0.7559], ["O", 0.3716, 0.3622, 0.4666], ["Zn", 0.7294, 0.0863, 0.4548], ["O", 0.8984, 0.9633, 0.7709], ["O", 0.9079, 0.8058, 0.5617], ["O", 0.3596, 0.9486, 0.8278], ["Zn", 0.856, 0.2426, 0.2396], ["Zn", 0.2016, 0.987, 0.3165], ["O", 0.244, 0.8404, 0.3425], ["Zn", 0.9712, 0.0126, 0.5505], ["Zn", 0.0687, 0.5576, 0.2189], ["O", 0.8868, 0.0421, 0.3296], ["Zn", 0.135, 0.6357, 0.6113], ["O", 0.9566, 0.3421, 0.3025], ["Zn", 0.3098, 0.0948, 0.8235], ["O", 0.3057, 0.0225, 0.4402], ["O", 0.0253, 0.4988, 0.7388], ["Zn", 0.412, 0.6725, 0.6308], ["O", 0.8625, 0.4094, 0.2112], ["O", 0.1269, 0.7434, 0.192], ["O", 0.8359, 0.0125, 0.874], ["Zn", 0.8798, 0.3365, 0.5294], ["Zn", 0.379, 0.9359, 0.6543], ["O", 0.6111, 0.7715, 0.2709], ["O", 0.87, 0.0845, 0.2203], ["Zn", 0.4931, 0.657, 0.8699], ["Zn", 0.372, 0.1504, 0.7213], ["Zn", 0.0712, 0.4497, 0.8078], ["Zn", 0.0143, 0.0876, 0.2589], ["O", 0.6335, 0.6049, 0.5095], ["O", 0.0437, 0.7525, 0.7423], ["Zn", 0.0211, 0.9117, 0.7247], ["O", 0.1259, 0.3298, 0.3992], ["O", 0.5597, 0.7628, 0.5809], ["Zn", 0.8031, 0.1755, 0.8548], ["O", 0.3087, 0.36, 0.5674], ["Zn", 0.4305, 0.5122, 0.5215], ["Zn", 0.5886, 0.3941, 0.6587], ["Zn", 0.5548, 0.1725, 0.2972], ["O", 0.0378, 0.4463, 0.4815], ["Zn", 0.6962, 0.3211, 0.4004], ["O", 0.4486, 0.9076, 0.5229], ["O", 0.6804, 0.0564, 0.8021], ["O", 0.247, 0.5574, 0.585], ["Zn", 0.0015, 0.7617, 0.2407], ["Zn", 0.878, 0.648, 0.3952], ["O", 0.6898, 0.5018, 0.4147], ["O", 0.3506, 0.7415, 0.7666], ["O", 0.4928, 0.5983, 0.38], ["O", 0.8227, 0.4857, 0.5277], ["Zn", 0.4796, 0.0662, 0.4817], ["Zn", 0.5125, 0.9813, 0.8743], ["Zn", 0.9008, 0.8745, 0.3359], ["O", 0.9559, 0.3566, 0.8661], ["O", 0.2689, 0.6003, 0.3021], ["O", 0.1743, 0.2414, 0.2937], ["O", 0.8087, 0.005, 0.5815], ["O", 0.3918, 0.2794, 0.6686], ["O", 0.7069, 0.5171, 0.7204], ["O", 0.6178, 0.7436, 0.8107], ["Zn", 0.1006, 0.1504, 0.7886], ["O", 0.8437, 0.1526, 0.6873], ["O", 0.4977, 0.4885, 0.8728], ["O", 0.6972, 0.9068, 0.4857], ["O", 0.9887, 0.3316, 0.5843], ["Zn", 0.1017, 0.9604, 0.443], ["O", 0.2029, 0.5943, 0.3983], ["Zn", 0.4908, 0.8047, 0.4656], ["Zn", 0.9587, 0.6909, 0.5166], ["O", 0.3713, 0.1204, 0.2845], ["Zn", 0.4599, 0.6486, 0.3122], ["O", 0.0933, 0.0691, 0.4968], ["Zn", 0.2085, 0.6031, 0.5151], ["Zn", 0.5777, 0.1848, 0.5697], ["O", 0.1441, 0.4351, 0.2129], ["O", 0.8102, 0.6435, 0.2157], ["Zn", 0.7012, 0.7055, 0.5736], ["Zn", 0.9041, 0.0437, 0.6457], ["O", 0.0287, 0.624, 0.2839], ["Ti", 0.8006, 0.8658, 0.8255], ["O", 0.5076, 0.6371, 0.687], ["Zn", 0.6899, 0.6518, 0.2645], ["O", 0.5161, 0.4912, 0.2897], ["Zn", 0.7056, 0.6827, 0.6803], ["O", 0.9651, 0.5365, 0.3774], ["O", 0.4123, 0.455, 0.7673], ["Zn", 0.1873, 0.691, 0.7237], ["O", 0.0158, 0.26, 0.7758], ["O", 0.4357, 0.7891, 0.8839], ["Ti", 0.1586, 0.6504, 0.3389], ["Zn", 0.9022, 0.5673, 0.7122], ["O", 0.6838, 0.3071, 0.6251], ["Zn", 0.3712, 0.2932, 0.2945], ["O", 0.3844, 0.1326, 0.5522], ["O", 0.2879, 0.7369, 0.6612], ["Zn", 0.0114, 0.737, 0.8124], ["Zn", 0.3702, 0.9324, 0.3934], ["Zn", 0.2708, 0.2172, 0.5162], ["Zn", 0.8111, 0.5017, 0.5987], ["O", 0.5587, 0.0128, 0.6118], ["Zn", 0.3938, 0.2262, 0.428], ["Zn", 0.5665, 0.4165, 0.77], ["O", 0.8869, 0.7767, 0.8445], ["O", 0.7064, 0.1526, 0.5234], ["Zn", 0.3178, 0.3861, 0.8331], ["O", 0.5754, 0.2569, 0.4585], ["O", 0.8313, 0.2488, 0.4094], ["Ti", 0.0325, 0.425, 0.4158], ["Zn", 0.2735, 0.151, 0.6139], ["Zn", 0.0168, 0.3363, 0.7077], ["Ti", 0.1527, 0.3529, 0.6019], ["O", 0.5381, 0.9669, 0.422], ["Zn", 0.1516, 0.4012, 0.2862], ["O", 0.1901, 0.0634, 0.7515], ["Ti", 0.5768, 0.4979, 0.3599], ["Zn", 0.6768, 0.1517, 0.6639], ["O", 0.6805, 0.567, 0.621], ["Zn", 0.7179, 0.9617, 0.2651], ["Zn", 0.3567, 0.4252, 0.6974], ["O", 0.684, 0.1133, 0.2863], ["O", 0.3651, 0.6149, 0.4798], ["O", 0.4865, 0.224, 0.7852], ["O", 0.9698, 0.6217, 0.6411], ["O", 0.0333, 0.9244, 0.2737], ["Zn", 0.7651, 0.7799, 0.4754], ["O", 0.1829, 0.3912, 0.6697], ["Zn", 0.0099, 0.8184, 0.6241], ["O", 0.6375, 0.1689, 0.8871], ["H", 0.8296, 0.3892, 0.1773], ["H", 0.796, 0.5493, 0.213], ["H", 0.2242, 0.8086, 0.1992], ["H", 0.2354, 0.4763, 0.1977], ["H", 0.6469, 0.2014, 0.9208], ["H", 0.9366, 0.4186, 0.8854], ["H", 0.9162, 0.0412, 0.8955], ["H", 0.5001, 0.4481, 0.9043]]}, "definitions": "The barrier for holes is the channel's valence edge less the insulator's, and that for electrons is the insulator's conduction edge less the channel's. By our own rule, the glass's valence edge passes over one filled level for every 20 anions, which in oxides usually puts it 0.2 to 0.7 eV under the highest, and with nitrogen can put it further. Its conduction edge passes over up to as many empty levels that are spread over fewer than ten atoms.", "run_times": ["r²SCAN and HSE06 on the channel in our DFT code, 2 runs (3 to 12 atoms): 8 to 30 s each on 16 vCPUs (AMD EPYC, Intel Xeon).", "melt, quench and vibrations of the glass with PET-MAD, 6 runs (134 atoms): 3,195 to 3,720 s each on 4 vCPUs (AMD EPYC).", "r²SCAN relaxation of the glass in our DFT code, 6 runs (134 atoms): 201 to 1,244 s each on 16 vCPUs (AMD EPYC).", "levels of the glass in our DFT code, once with HSE06 and twice with dielectric-dependent PBE0, 6 runs (134 atoms): 561 to 861 s each on 16 vCPUs (AMD EPYC).", "melt and quench of the film with PET-MAD, 16 runs (159 atoms): 2,853 to 3,255 s each on 4 vCPUs (AMD EPYC).", "relaxation of the sheet on the film with PET-MAD and D3, 16 runs (195 atoms): 641 to 997 s each on 4 vCPUs (AMD EPYC).", "r²SCAN+rVV10 relaxation of the stack in our DFT code, 16 runs (195 atoms): 71 to 270 s each on 16 vCPUs (AMD EPYC, Intel Xeon)."]}